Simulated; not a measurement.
{"formula": "FeRh9Zn2", "space_group": "P4/mmm", "property": "Bader charges", "method": {"name": "r²SCAN, with Bader's analysis of the density", "program": "our DFT code", "known_error": "In our tests on over 100 crystals, our DFT code's and VASP's mean charges of an element differed by 0.01 e in the median, and by about 0.3 e at most, in perchlorates, where our DFT code's match a calculation with all the electrons."}, "notes": ["A Bader charge is not an oxidation state: in a salt it's usually smaller, and in an alloy it also counts how the atoms share the space.", "Our own script averages the atoms' charges, and gives any maximum of the density on a bond between two like atoms of a non-metal or metalloid to those atoms.", "Electrons between the atoms, as in an electride, count as an atom's unless the density has a maximum there.", "The remaining notes are on the crystal's structure and ground state.", "r²SCAN puts the magnetic metals Cr, Fe and Co too low in energy beside many of their compounds, so one that has been made can seem unstable, most of all where that element is among its competing phases.", "r²SCAN can give a metal moments that are too large, or that the real one lacks, and can choose the wrong order."], "caution": "The crystal's structure or ground state is in some doubt; see the notes after the results.", "values": {"mean_charges_e": {"Fe": 0.8, "Rh": -0.21, "Zn": 0.54}, "mean_basin_volumes_Å3": {"Fe": 9.8, "Rh": 14.8, "Zn": 10.2}}, "structure": {"cell": {"a": 3.789, "c": 11.36}, "sites": [["Fe", "1a", 0, 0, 0], ["Rh", "1c", 0.5, 0.5, 0], ["Rh", "2e", 0, 0.5, 0.5], ["Rh", "2h", 0.5, 0.5, 0.3321], ["Rh", "4i", 0, 0.5, 0.1643], ["Zn", "2g", 0, 0, 0.3332]], "relaxed_in": "r²SCAN", "starting_structure": "a calculated one from the Alexandria database"}, "ground_state": {"method": "r²SCAN", "program": "our DFT code", "energy_above_hull_meV_per_atom": 80, "magnetic_order": "ferromagnetic", "kind_of_order_is_decided_in_this_method": false}, "notes_on_the_results": {"notes": ["The remaining notes are on the crystal's structure and ground state.", "The magnetic order is undecided, since the lowest states are too close to rank with confidence."]}, "run_times": {"this_property": ["Our DFT code, r²SCAN single point with Bader charges (12 atoms, 1,024 k-points, spin-polarised): 1.7 min on 16 vCPUs (Intel Xeon)."]}}